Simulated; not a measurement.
{"formula": "CoSO4", "space_group": "Cmcm", "property": "surface energy and band edges", "of": {"face": "(1 1 0)", "termination": "O, with S at 1.50 Å and 2 O at 1.94 Å beneath it as cut"}, "method": {"name": "r²SCAN+U (U = 2.3 eV on Co) on a slab", "program": "dft", "known_error": "Magnets with a gap are untested, and on ten faces of other crystals ionisation energies were on average 0.8 eV too low in r²SCAN and 0.4 eV off in HSE06, and up to 1.7 and 1.1 too low. No slab in those tests had a U."}, "notes": ["The slab was started in the crystal's magnetic order, and no other was tried at the face.", "The band edges are the crystal's own, and leave out the face's states in the gap.", "The moments are sizes, for each element's outermost atoms, however deep those lie. Each is within a sphere whose radius is about 0.4 of its atom's shortest bond, so a change in that bond at the face changes the value by that alone.", "The cut isn't flat, but goes round some atoms.", "The cut breaks 12.9 Co–O (2.16 Å) bonds per nm², for the two new faces together.", "In the slab's middle, the orbitals that have a U started from the crystal's own filling. Near its faces they went on from a thinner slab's, which had started from that too. The free atoms were slightly shaken. The outer ions' other fillings weren't searched, and one may lie lower.", "The slab is bare and stoichiometric. A learned potential (PET-OMat) chose its cut and starting positions, from which r²SCAN+U relaxed it, with its middle held. A reconstruction may have been missed.", "The remaining notes are on the crystal's structure and ground state.", "In our tests on oxides, the gap in r²SCAN with a U missed measured ones by 0.5 eV on average, and was about as often too wide as too narrow.", "r²SCAN+U can choose the wrong magnetic order, or give one to a crystal that really has none."], "structure": {"cell": {"a": 5.19, "b": 7.905, "c": 6.536}, "sites": [["Co", "4a", 0, 0, 0], ["S", "4c", 0, 0.3508, 0.25], ["O", "8f", 0, 0.2503, 0.0624], ["O", "8g", 0.2348, 0.4616, 0.25]], "relaxed_in": "r²SCAN+U (U = 2.3 eV on Co)", "starting_structure": "a calculated one from the Materials Project", "slab": {"atoms": 120, "thickness_A": 21.7, "surface_cell": {"a": 6.54, "b": 9.46, "gamma": 90.0}}}, "values": {"surface_energy_J_per_m2": 0.79, "ionisation_energy_eV": 9.77, "electron_affinity_eV": 6.13, "gap_at_face_eV": 2.87, "filled_surface_states_above_valence_top_eV": 0.77, "tensile_surface_stress_averaged_over_directions_N_per_m": 0.5, "outer_atoms_move_out_from_slab_middle_A": {"O": -0.06}, "moment_within_spheres_of_topmost_atoms_μB": {"Co": 2.54}, "their_moment_within_spheres_in_the_crystal_μB": {"Co": 2.62}}, "ground_state": {"method": "r²SCAN+U", "program": "dft", "energy_above_hull_meV_per_atom": 0, "magnetic_order": "antiferromagnetic"}, "notes_on_the_results": {"notes": ["A calculation of the band edges in HSE06 failed.", "Another cut of this face gives 0.75 J/m²."]}, "run_times": {"this_property": ["The learned potential PET-OMat, first guess at the structure, which DFT may not use (24 atoms): 7 s on 4 vCPUs (AMD EPYC).", "The learned potential PET-OMat, screening and relaxations of candidate slabs, 4 runs: from 2.6 min (at most 96 atoms, 1 face) to 8.3 min (at most 96 atoms, 9 faces) on 16 vCPUs, summing to 20 min.", "r²SCAN+U relaxation in a fixed cell, 10 runs (spin-polarised): from 94 s (24 atoms, 60 k-points, 6 steps) to 22 min (144 atoms, 6 k-points, cell with vacuum, 6 steps) on 16 vCPUs (Intel Xeon), summing to 76 min.", "r²SCAN+U single point (24 atoms, 60 k-points, spin-polarised): 60 s on 4 vCPUs (Intel Xeon).", "r²SCAN+U single point, 12 runs (spin-polarised): from 12 s (24 atoms, 72 k-points) to 7.8 min (120 atoms, 12 k-points, cell with vacuum) on 16 vCPUs, summing to 26 min.", "r²SCAN+U single point with band energies, 3 runs (bands at 17 k-points, spin-polarised, cell with vacuum): from 6.3 min (120 atoms, 12 k-points) to 9.5 min (144 atoms, 6 k-points) on 16 vCPUs (Intel Xeon), summing to 24 min.", "r²SCAN+U single point with band energies, 2 runs (24 atoms, bands at 1 k-point, spin-polarised): 20 s (24 k-points) and 22 s (36 k-points) on 4 vCPUs (Intel Xeon).", "HSE06 single point (24 atoms, 24 k-points, spin-polarised): 20 s on 16 vCPUs (AMD EPYC).", "HSE06 single point, unfinished, 2 runs (72 atoms, 4 k-points, spin-polarised, cell with vacuum): 10 to 20 h each on 16 vCPUs (Intel Xeon).", "HSE06 single point, unfinished (96 atoms, 4 k-points, spin-polarised, cell with vacuum): 5.0 h on 32 vCPUs (Intel Xeon).", "Together these used 679 vCPU-hours.", "These runs were for 4 cuts of its faces together."]}}